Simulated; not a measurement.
{"material": "amorphous B₀.₈Nb₀.₂O₁.₇ on Si", "family": "amorphous insulators on silicon, germanium and other cubic channels", "design": {"channel": "Si", "host": "B", "guest": "Nb", "share": 0.2, "nitrogen": 0}, "what": "one cell of amorphous B₀.₈Nb₀.₂O₁.₇", "formula": "Nb9B35O75", "method": "Quenched from the melt with the learned potential PET-MAD, which also gave the vibrations, and relaxed with its cell in r²SCAN (our DFT code). The gap with vibrations is from one snapshot, so its difference from the gap at rest is noisy. A gap is at Γ. It passes over one filled level for every 20 anions, and up to as many empty ones that are spread over fewer than ten atoms. The optical permittivity is from r²SCAN in VASP.", "check_against_measurements": {"summary": "This method failed its check, against internal photoemission from one group on 12 channels and photoemission from seven groups on silicon. Between channels, a change in the insulator's conduction edge over the channel's valence edge was 0.68 eV off (root mean square), where 0.5 was allowed and predicting no change gives 0.70. A change of insulator was 0.69 eV off for electrons, against 0.64, and 0.87 for holes, against 0.92. Without silica, both were about twice as far off as predicting no change. Against internal photoemission, the conduction edges of insulators other than silica lay 0.5 eV too low on silicon, on average, and 0.5 eV too high on germanium. Barriers for holes were 0.7 eV too high on average, and Al₂O₃'s and HfO₂'s on silicon 0.9 to 2.3 eV too high. Nine of the alloy channels weren't compared, SiGe among them. The channel's gap, which the barrier for electrons subtracts, is unchecked, as are the density, the permittivity and the bonds.", "properties": {}}, "caveats": ["By our own rule, a cell is partly crystallised if its cations' strongest Bragg peak is over half a perfect crystal's. Glassy ones have 0.15 to 0.4 of it, and some lie between.", "The hybrid's gaps of these glasses can miss those of real films by about 2 eV either way. Silica's is 9.9 eV against a measured 8.9 (Afanas'ev and Stesmans, 2000)."], "quench_ps": 13.8, "partly_crystallised": false, "density_g_cm3": 2.163, "optical_permittivity_zz": 2.381, "gap_ev": {"r2scan": 3.748, "hse06": 4.899, "dielectric_dependent_pbe0": 7.331, "dielectric_dependent_pbe0_with_vibrations": 7.002}, "cations": {"B": {"anions_around": 3.0, "median_bond_angstrom": 1.366}, "Nb": {"anions_around": 5.556, "median_bond_angstrom": 1.961}}, "largest_force_left_ev_angstrom": 0.048, "structure_from_learned_potential": {"lattice_angstrom": [[12.306, 0.0, 0.0], [0.0, 12.306, 0.0], [0.0, 0.0, 12.306]], "sites_fractional": [["O", 0.5859, 0.2782, 0.7059], ["O", 0.7084, 0.9449, 0.3231], ["O", 0.685, 0.7936, 0.8639], ["O", 1.0, 0.3236, 0.4828], ["O", 0.7501, 0.7261, 0.0651], ["O", 0.257, 0.0128, 0.9513], ["O", 0.0854, 0.0094, 0.2768], ["Nb", 0.8027, 0.2967, 0.9319], ["O", 0.1666, 0.4386, 0.1224], ["O", 0.2436, 0.062, 0.3631], ["O", 0.4468, 0.5857, 0.1475], ["O", 0.4477, 0.3568, 0.5962], ["O", 0.1491, 0.5369, 0.9622], ["O", 0.3967, 0.017, 0.7605], ["B", 0.246, 0.5776, 0.358], ["O", 0.08, 0.6581, 0.8335], ["B", 0.1139, 0.7486, 0.7769], ["B", 0.436, 0.4608, 0.8215], ["O", 0.2255, 0.7571, 0.7591], ["Nb", 0.6902, 0.3086, 0.4144], ["O", 0.8213, 0.7996, 0.2786], ["B", 0.6871, 0.0334, 0.3852], ["Nb", 0.3359, 0.8026, 0.4159], ["B", 0.517, 0.3618, 0.6829], ["B", 0.8101, 0.9075, 0.2998], ["O", 0.543, 0.8943, 0.78], ["B", 0.9413, 0.6039, 0.341], ["O", 0.8778, 0.6154, 0.4328], ["O", 0.8137, 0.991, 0.6154], ["B", 0.4398, 0.9168, 0.7438], ["B", 0.9484, 0.2923, 0.7236], ["B", 0.2848, 0.3193, 0.8743], ["O", 0.3234, 0.5493, 0.2828], ["O", 0.5198, 0.7062, 0.8155], ["Nb", 0.4375, 0.2862, 0.4586], ["O", 0.1342, 0.2945, 0.317], ["B", 0.0557, 0.9344, 0.7036], ["O", 0.7847, 0.4478, 0.8238], ["O", 0.4268, 0.5495, 0.8857], ["O", 0.0647, 0.9299, 0.5818], ["B", 0.8583, 0.9764, 0.719], ["O", 0.5413, 0.3365, 0.3589], ["B", 0.9113, 0.7576, 0.2255], ["O", 0.8984, 0.9745, 0.3037], ["O", 0.5188, 0.4533, 0.7467], ["B", 0.6195, 0.2044, 0.6313], ["O", 0.7501, 0.4549, 0.3539], ["O", 0.31, 0.3524, 0.4251], ["O", 0.9629, 0.9958, 0.7362], ["B", 0.1866, 0.4456, 0.0112], ["B", 0.1459, 0.885, 0.5302], ["O", 0.4027, 0.1406, 0.4351], ["B", 0.8735, 0.1266, 0.1103], ["B", 0.2766, 0.8106, 0.6786], ["O", 0.2545, 0.2224, 0.8322], ["O", 0.542, 0.6553, 0.9962], ["O", 0.9269, 0.7866, 0.1193], ["O", 0.1633, 0.8933, 0.4163], ["B", 0.533, 0.659, 0.4175], ["O", 0.1552, 0.989, 0.7426], ["O", 0.4754, 0.74, 0.4595], ["B", 0.771, 0.8647, 0.8724], ["B", 0.7321, 0.1748, 0.2424], ["O", 0.6803, 0.2377, 0.9107], ["O", 0.1695, 0.4244, 0.5985], ["O", 0.154, 0.5124, 0.3565], ["O", 0.2339, 0.3591, 0.9649], ["B", 0.5836, 0.7989, 0.8195], ["B", 0.7372, 0.6338, 0.1229], ["O", 0.896, 0.2551, 0.6321], ["O", 0.8255, 0.2484, 0.4574], ["O", 0.9632, 0.0749, 0.1489], ["O", 0.9549, 0.5, 0.3025], ["O", 0.2305, 0.8233, 0.5747], ["Nb", 0.8286, 0.4253, 0.1983], ["O", 0.9579, 0.3528, 0.1776], ["B", 0.1314, 0.5631, 0.8554], ["O", 0.6345, 0.6341, 0.4668], ["B", 0.9124, 0.2749, 0.5248], ["O", 0.3738, 0.953, 0.4567], ["O", 0.9041, 0.2633, 0.8191], ["Nb", 0.2593, 0.064, 0.8224], ["O", 0.5978, 0.2258, 0.5216], ["O", 0.0428, 0.8232, 0.7452], ["O", 0.7405, 0.2865, 0.2508], ["Nb", 0.0904, 0.4155, 0.2495], ["O", 0.0333, 0.3629, 0.7217], ["B", 0.7217, 0.0429, 0.5907], ["O", 0.8758, 0.1927, 0.0248], ["O", 0.2556, 0.663, 0.4248], ["B", 0.8408, 0.7888, 0.0462], ["O", 0.6936, 0.4106, 0.5356], ["B", 0.4961, 0.6369, 0.8975], ["O", 0.8246, 0.5785, 0.1641], ["O", 0.1877, 0.1986, 0.5503], ["O", 0.6771, 0.1366, 0.3347], ["O", 0.7753, 0.1109, 0.1676], ["O", 0.6725, 0.0261, 0.4918], ["O", 0.7857, 0.9415, 0.7961], ["O", 0.793, 0.5576, 0.65], ["B", 0.161, 0.9888, 0.3529], ["B", 0.7866, 0.5019, 0.7384], ["B", 0.9813, 0.0176, 0.2428], ["B", 0.541, 0.6111, 0.0964], ["O", 0.7781, 0.3965, 0.0608], ["B", 0.1207, 0.4269, 0.6971], ["O", 0.3825, 0.8395, 0.6878], ["O", 0.3704, 0.3718, 0.8271], ["Nb", 0.751, 0.5458, 0.4896], ["O", 0.676, 0.1162, 0.6617], ["O", 0.1626, 0.4936, 0.7747], ["O", 0.9794, 0.6895, 0.2814], ["Nb", 0.1607, 0.3181, 0.4848], ["B", 0.4249, 0.581, 0.2557], ["O", 0.5065, 0.5966, 0.3313], ["O", 0.8431, 0.8552, 0.9587], ["B", 0.339, 0.049, 0.4201], ["O", 0.6382, 0.5909, 0.1472], ["O", 0.3455, 0.8101, 0.2777]]}, "structure_after_r2scan": {"lattice_angstrom": [[12.546, -0.287, 0.025], [-0.287, 12.206, 0.354], [0.025, 0.354, 12.118]], "sites_fractional": [["O", 0.6042, 0.2551, 0.7292], ["O", 0.7387, 0.9662, 0.3226], ["O", 0.6751, 0.7606, 0.8169], ["O", 0.0131, 0.3334, 0.4474], ["O", 0.7358, 0.7282, 0.0394], ["O", 0.1804, 0.9651, 0.9841], ["O", 0.111, 0.038, 0.2737], ["Nb", 0.8116, 0.3261, 0.9297], ["O", 0.1458, 0.4348, 0.1363], ["O", 0.2757, 0.0677, 0.3543], ["O", 0.4359, 0.5845, 0.1539], ["O", 0.4535, 0.3207, 0.6333], ["O", 0.1201, 0.5148, 0.9619], ["O", 0.3707, 0.974, 0.8415], ["B", 0.2412, 0.5722, 0.3725], ["O", 0.0658, 0.6396, 0.8237], ["B", 0.1032, 0.7368, 0.7719], ["B", 0.4234, 0.4227, 0.8483], ["O", 0.2141, 0.7527, 0.765], ["Nb", 0.6964, 0.3269, 0.4165], ["O", 0.8338, 0.8455, 0.2263], ["B", 0.7005, 0.0475, 0.3785], ["Nb", 0.3423, 0.7972, 0.4209], ["B", 0.5245, 0.3272, 0.7192], ["B", 0.8347, 0.9377, 0.2827], ["O", 0.5238, 0.871, 0.8111], ["B", 0.9417, 0.6341, 0.3132], ["O", 0.8804, 0.639, 0.4094], ["O", 0.8308, 0.0194, 0.5806], ["B", 0.4205, 0.8972, 0.7867], ["B", 0.9293, 0.3019, 0.7152], ["B", 0.2615, 0.2894, 0.9075], ["O", 0.3173, 0.5461, 0.298], ["O", 0.5025, 0.6763, 0.8007], ["Nb", 0.4513, 0.2828, 0.4835], ["O", 0.1583, 0.2884, 0.3222], ["B", 0.055, 0.926, 0.6955], ["O", 0.794, 0.4791, 0.8243], ["O", 0.4102, 0.5199, 0.8938], ["O", 0.0756, 0.9318, 0.5734], ["B", 0.8648, 0.9656, 0.6776], ["O", 0.5472, 0.3487, 0.3764], ["B", 0.9112, 0.784, 0.183], ["O", 0.9266, 0.9972, 0.3018], ["O", 0.5164, 0.4072, 0.7918], ["B", 0.6361, 0.1964, 0.644], ["O", 0.7542, 0.4745, 0.3505], ["O", 0.3233, 0.3447, 0.4559], ["O", 0.9619, 0.9842, 0.7172], ["B", 0.1611, 0.4299, 0.0231], ["B", 0.155, 0.8883, 0.5245], ["O", 0.421, 0.1384, 0.4544], ["B", 0.9029, 0.1702, 0.1131], ["B", 0.2696, 0.8112, 0.6844], ["O", 0.2291, 0.1873, 0.8802], ["O", 0.5253, 0.6418, 0.9881], ["O", 0.9182, 0.7846, 0.0707], ["O", 0.1774, 0.9022, 0.4099], ["B", 0.5325, 0.6573, 0.4194], ["O", 0.1485, 0.9788, 0.7487], ["O", 0.4735, 0.7295, 0.4678], ["B", 0.7651, 0.8299, 0.8149], ["B", 0.7454, 0.2043, 0.2388], ["O", 0.6876, 0.2717, 0.9579], ["O", 0.1537, 0.3737, 0.6226], ["O", 0.1507, 0.5028, 0.378], ["O", 0.2075, 0.3425, 0.9855], ["B", 0.5681, 0.7712, 0.8083], ["B", 0.7226, 0.6456, 0.1186], ["O", 0.9253, 0.2612, 0.6131], ["O", 0.832, 0.269, 0.4469], ["O", 0.9905, 0.1173, 0.1501], ["O", 0.9625, 0.531, 0.2795], ["O", 0.2321, 0.8233, 0.5754], ["Nb", 0.8374, 0.4497, 0.1995], ["O", 0.9468, 0.3474, 0.2182], ["B", 0.117, 0.5469, 0.8524], ["O", 0.6386, 0.6445, 0.4564], ["B", 0.9269, 0.288, 0.503], ["O", 0.3892, 0.9475, 0.4566], ["O", 0.8526, 0.2695, 0.7901], ["Nb", 0.2293, 0.0291, 0.8647], ["O", 0.6154, 0.2351, 0.5357], ["O", 0.0363, 0.8106, 0.7336], ["O", 0.7331, 0.3161, 0.2418], ["Nb", 0.0832, 0.4045, 0.2737], ["O", 0.0041, 0.3814, 0.7451], ["B", 0.7286, 0.0489, 0.5761], ["O", 0.904, 0.2329, 0.0176], ["O", 0.2515, 0.66, 0.4348], ["B", 0.8304, 0.7808, 0.0036], ["O", 0.7122, 0.4254, 0.5383], ["B", 0.4786, 0.6114, 0.8928], ["O", 0.8081, 0.6058, 0.175], ["O", 0.1762, 0.1655, 0.537], ["O", 0.6871, 0.153, 0.3277], ["O", 0.8075, 0.1513, 0.1739], ["O", 0.6677, 0.0344, 0.4844], ["O", 0.7844, 0.8943, 0.7219], ["O", 0.8038, 0.5873, 0.6403], ["B", 0.1847, 0.0027, 0.3462], ["B", 0.7985, 0.5335, 0.7343], ["B", 0.0084, 0.0491, 0.2419], ["B", 0.5278, 0.6086, 0.0964], ["O", 0.8227, 0.434, 0.052], ["B", 0.1068, 0.4135, 0.7109], ["O", 0.3713, 0.8484, 0.6994], ["O", 0.3529, 0.3349, 0.8584], ["Nb", 0.7591, 0.5675, 0.4803], ["O", 0.6865, 0.1025, 0.6623], ["O", 0.1611, 0.4862, 0.7729], ["O", 0.9772, 0.7258, 0.2529], ["Nb", 0.1717, 0.299, 0.4901], ["B", 0.4174, 0.5782, 0.2651], ["O", 0.5009, 0.5939, 0.3372], ["O", 0.8362, 0.8297, 0.9003], ["B", 0.3607, 0.0471, 0.4221], ["O", 0.6246, 0.5991, 0.1472], ["O", 0.3547, 0.8064, 0.2809]]}, "run_times": ["r²SCAN and HSE06 on the channel's crystal in our DFT code (8 atoms): 26 s on 16 vCPUs (Intel Xeon).", "melt, quench and vibrations of the glass with PET-MAD, 6 runs (119 atoms): 2,079 to 3,097 s each on 4 vCPUs (AMD EPYC, Intel Xeon).", "r²SCAN relaxation of the glass in our DFT code, 6 runs (119 atoms): 499 to 1,182 s each on 16 vCPUs (AMD EPYC, Intel Xeon).", "levels of the glass in our DFT code, once with HSE06 and twice with dielectric-dependent PBE0, 6 runs (119 atoms): 272 to 757 s each on 16 vCPUs (AMD EPYC, Intel Xeon).", "melt and quench of the insulator on the channel with PET-MAD, 10 runs (239 atoms): 668 to 5,794 s each on 16 vCPUs (AMD EPYC, Intel Xeon).", "r²SCAN relaxation of the stack in our DFT code, 10 runs (239 atoms): 198 to 500 s each on 16 vCPUs (AMD EPYC, Intel Xeon)."]}